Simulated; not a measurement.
{"formula": "Sr3GeO", "space_group": "Pnma", "property": "point defect", "of": {"defect": "interstitial H"}, "method": {"name": "r²SCAN+rVV10 supercell at one k-point, searched from several starting structures in PBEsol, corrected for its size, and set against HSE06's band edges", "program": "VASP 6.6.1, with our DFT code for the band edges and the permittivity, and pydefect 0.10.1 for the correction", "known_error": "Hydrogen's levels were 0.07 eV from measured ones on average in eight semiconductors; formation energies were 0.5 eV off for Schottky and Frenkel pairs, nearly all in halides, and a like calculation of neutral oxygen vacancies was 0.8 eV off."}, "notes": ["Charges from +1 to −1 were calculated, in a supercell of 60 atoms whose images lie 10.1 Å apart. There, at one mean-value k-point, away from Γ, VASP relaxed twelve defect structures with PBEsol, and then, with r²SCAN+rVV10, the best at each charge that the defect held. A relaxation stops, often at its first step in the second functional, once it is predicted to gain under 4 meV more in the first or 8 meV in the second, and that gain is counted. One that runs out of steps may have up to 50 meV left. The size correction (after Kumagai and Oba) uses a static permittivity of 25 to 28 by axis.", "H₂ and O₂ are taken as no richer than at 1000 K and 1 bar, and all else is at 0 K. Steam and hydrogen's other gaseous compounds are counted only as solids at 0 K, so in a crystal that hydrogen reduces easily the true formation energy is higher.", "Only its likeliest places were calculated, so a lower one may have been missed. Only the nearest neighbours are listed, so longer bonds may be left out."], "caution": "Some of these results are doubtful; see the notes after them.", "values": {"host_band_gap_eV": 0.73, "stable_charges": [1, -1], "transition_levels": [{"charges": "+1/-1", "above_valence_band_eV": 0.41, "below_conduction_band_eV": 0.32}], "formation_energy_with_fermi_level_at_valence_band_top_eV": {"+1": 0.64, "0": 1.18, "-1": 1.46}, "formation_energy_with_fermi_level_in_mid_gap_eV": 1.0, "growth_for_these_energies": {"favours_the_defect": "most", "chemical_potentials_from_elements_at_0_K_eV": {"H": -0.72}, "in_equilibrium_with": ["solid SrO from the Materials Project", "solid SrH₂ from the Materials Project", "solid SrGe from the Materials Project"]}, "capture_of_a_carrier": {"charge_before": 0, "captures": "electron", "zero_phonon_line_eV": 0.45, "relaxation_energy_eV": 0.45, "mean_phonon_energy_meV": 54, "huang_rhys_factor": null, "classical_barrier_to_nonradiative_capture_eV": 0.0, "emission_peak_if_radiative_eV": null, "emission_width_at_300_K_eV": null}}, "structure": {"cell": {"a": 7.109, "b": 10.06, "c": 7.109}, "sites": [["Sr", "4c", 0.0073, 0.25, 0.0575], ["Sr", "8d", 0.2234, 0.0298, 0.7231], ["Ge", "4c", 0.4804, 0.25, -0.0045], ["O", "4a", 0, 0, 0]], "relaxed_in": "r²SCAN+rVV10", "starting_structure": "a measured one from the Crystallography Open Database"}, "ground_state": {"method": "r²SCAN+rVV10", "program": "our DFT code", "energy_above_hull_meV_per_atom": 0, "magnetic_order": "none"}, "notes_on_the_results": {"notes": ["Aligned by the mean electrostatic potential, HSE06's valence-band top lies 0.15 eV below r²SCAN+rVV10's, and its conduction-band bottom 0.06 eV above r²SCAN+rVV10's, whose gap is 0.52 eV with the supercell's settings. Unless it is said below, a deep level stays put while those edges move, so its depth changes by that edge's shift.", "The level (+1/−1) takes more than one electron at once (negative U), and there the charge 0 lies 0.13 eV higher.", "At a charge of +1, it has 1 Ge at 1.66 Å. At a charge of −1, it has 4 Sr at 2.23 to 2.58 Å.", "At a charge of 0 the defect can capture an electron from the conduction-band bottom, which frees 0.45 eV. The atoms then move, by 4.3 amu^½ Å in mass-weighted distance, and give 0.45 eV to phonons, so the emission peaks at 0.00 eV. Of that relaxation, 0.08 eV is the correction for the cell's size, mostly for the ions' polarisation beyond it. The motion and its forces are only those within the cell. By the forces that set off that motion, the phonons' mean energy is 54 meV, and so the Huang–Rhys factor is 8.3. That makes the band 0.37 eV wide at half its height in the cold, and 0.42 eV at 300 K. The two states' parabolas cross 0.00 eV up, which is the classical barrier to capture without light. Any error in HSE06's gap passes into these energies. This capture is at the level (0/−1), 0.28 eV above the valence-band top and 0.45 eV below the conduction-band bottom. That isn't among the levels above, since the state at a charge of 0 misses being stable by 0.13 eV where it comes nearest. In that state, with one unpaired electron and 49% of the atoms' spin on one Ge, it has 1 Ge at 2.28 Å and 4 Sr at 2.37 to 2.64 Å. Stiff modes rule the phonons' mean energy, and far softer ones the atoms' motion, so that Huang–Rhys factor can't be trusted. By these energies so much of what the capture frees goes to phonons that it would hardly give light, so its peak and width are only for information. In our tests in GaN, this method's emission peaks were 0.15 to 0.9 eV too low.", "Not every starting structure settled in the search for a distortion that traps an electron at a charge of +1, so a lower state at a charge of 0 may have been missed.", "The remaining notes are on the crystal's structure and ground state.", "At its size, the gap in r²SCAN+rVV10 is typically 20 to 40% too narrow, by our tests, and can be under half the real one."]}, "run_times": {"this_property": ["Our DFT code, r²SCAN single point, 2 runs (20 atoms): 15 s (24 k-points) and 24 s (72 k-points) on 4 vCPUs (AMD EPYC).", "Our DFT code, r²SCAN single point with band energies (20 atoms, 54 k-points, bands at 74 k-points): 22 s on 16 vCPUs (AMD EPYC).", "Our DFT code, r²SCAN single point with band energies, 2 runs (20 atoms): 18 s (32 k-points, bands at 4 k-points) and 21 s (54 k-points, bands at 5 k-points) on 4 vCPUs (AMD EPYC).", "Our DFT code, HSE06 single point (20 atoms, 32 k-points): 92 s on 32 vCPUs (AMD EPYC).", "Our DFT code, r²SCAN DFPT Γ-point phonons, permittivity and Born charges with their ground state (20 atoms, 72 k-points): 42 min on 16 vCPUs (AMD EPYC).", "Our DFT code, r²SCAN DFPT permittivity and Born charges with their ground state (20 atoms, 294 k-points, further k-points of its own for the field's response): 8.3 min on 16 vCPUs (AMD EPYC).", "pydefect, finite-size charge corrections, 14 runs: 2 to 3 s each on 4 vCPUs (AMD EPYC), summing to 32 s.", "Its runs, timed or not, include those on the perfect crystal, and any on an element, but not those behind its hull of competing phases."]}}